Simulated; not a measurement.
{"material": "TiSb₂ on 6H-SiC(000-1)", "family": "contacts to silicon carbide", "design": {"semiconductor": "6H-SiC", "face": "(000-1)", "contact": "TiSb2"}, "name": "TiSb₂ on 6H-SiC(000-1)", "semiconductor": "6H-SiC", "semiconductor_face": "(000-1)", "contact": "TiSb2", "contact_structure": "relaxed from COD 8100156", "contact_space_group": "I4/mcm", "spin": "none, so any magnetic order is left out", "terminating_element": null, "segregated_element": null, "method": "Periodic cells of alternating semiconductor and contact, each with two interfaces and its own orientation of the contact, which takes the strain. The learned potential PET-MAD chose each cell's endings and arrangement. Our DFT code then relaxed all but the semiconductor's middle in r²SCAN (PAW, 480 eV). A barrier joins r²SCAN's Fermi level to the bulk's HSE06 band edges through the electrostatic potential in that middle, with spin–orbit coupling in the valence edge. It is the named face's, and the interface energy is the mean of that face's and the opposite one's. The interface energy is against the bulk semiconductor and the strained contact, whose strain energy is the learned potential's, at the chemical potentials given, which are in the middle of any range that is left free, and against the pure element for any added atoms. That with no reservoir has each cell at the potentials that favour it least, of those that the two crystals allow. A relaxation has settled once its forces are under 0.12 eV/Å and the next step promises under 0.03 eV, or once they are under 0.35 eV/Å and two steps have gained under 0.03 eV.", "check_against_measurements": {"summary": "This method failed its comparison with measurements on such contacts. Against 8 published barriers of cleanly laid or reacted contacts on bare 6H-SiC, it was 0.39 eV off (root mean square), and 0.18 eV too high on average. Seven more, on oxygen-covered 3C-SiC, were 0.71 eV too low. Over all 15, the difference between two contacts was 0.51 eV off, which is worse than the 0.41 eV of predicting none, and had the right sign in only 12 of 23 pairs that differ by 0.2 eV or more. Most compounds, and interface energies, are unchecked. The calculated gaps are 0.11 to 0.14 eV under the measured ones in Hara's thesis (Kyoto University). So these values are this method's, and aren't known to be a real contact's.", "properties": {}}, "notes": ["on this polar face the barrier is rough, as the potential's slope in the semiconductor's middle is followed in a straight line to the face", "every interface is clean and at 0 K; the search lets the outer 3 to 4 Å of each crystal mix, which for a reactive metal can take up most or all of the contact, as that may be only 11 Å thick", "the search is short and can miss the lowest arrangement, and the barriers have no image lowering or band bending", "the k-mesh is shifted to leave out the zone's centre, so states at a band's very edge aren't sampled; a negative barrier means that the Fermi level lies in the band, and its size is rough", "VASP supplied the band edges' small steps from the k-mesh to the true extrema, and the spin–orbit shift", "the search could add or remove outer atoms, so the element that meets the contact needn't be the one that usually ends this face"], "electron_barrier_eV": 1.17, "hole_barrier_eV": 1.74, "hse06_band_gap_eV": 2.91, "interface_energy_J_per_m2": 1.87, "interface_energy_with_no_reservoir_J_per_m2": 2.2, "values_are": "means over the cells", "cells_without_a_result": 0, "barrier_standard_error_eV": 0.19, "barrier_standard_error_is": "from the 0.27 eV by which such a contact's cells usually scatter", "chemical_potentials_against_the_elements_eV": {"Si": -0.36, "C": -0.36, "Ti": -0.63, "Sb": -0.32}, "cells": [{"contact_face": "(101)", "contact_strains_percent": [1.1, -4.3], "area_angstrom2": 57.4, "formula": "C63Sb22Si63Ti15", "electron_barrier_eV": 1.08, "hole_barrier_eV": 1.83, "interface_energy_J_per_m2": 1.86, "rough_electron_barrier_at_the_opposite_face_eV": 0.88, "k_mesh": [6, 4, 1], "largest_force_eV_per_angstrom": 0.114, "relaxation_settled": true, "thickest_mixed_layer_angstrom": 0.0, "contact_atoms": 37, "contact_atoms_over_3.6_angstrom_from_the_semiconductors": 24, "structure_from_the_learned_potential": {"lattice_angstrom": [[4.615, 2.664, 0.0], [-7.692, 7.993, 0.0], [0.268, 2.666, 36.812]], "species": ["Sb", "Sb", "Ti", "Ti", "Sb", "Sb", "Ti", "Ti", "Sb", "Sb", "Sb", "Sb", "Ti", "Si", "Si", "Si", "Si", "Si", "Si", "Si", "C", "C", "C", "C", "C", "C", "C", "Si", "Si", "Si", "Si", "Si", "Si", "Si", "C", "C", "C", "C", "C", "C", "C", "Si", "Si", "Si", "Si", "Si", "Si", "Si", "C", "C", "C", "C", "C", "C", "C", "Si", "Si", "Si", "Si", "Si", "Si", "Si", "C", "C", "C", "C", "C", "C", "C", "Si", "Si", "Si", "Si", "Si", "Si", "Si", "C", "C", "C", "C", "C", "C", "C", "Si", "Si", "Si", "Si", "Si", "Si", "Si", "C", "C", "C", "C", "C", "C", "C", "Si", "Si", "Si", "Si", "Si", "Si", "Si", "C", "C", "C", "C", "C", "C", "C", "Si", "Si", "Si", "Si", "Si", "Si", "Si", "C", "C", "C", "C", "C", "C", "C", "Si", "Si", "Si", "Si", "Si", "Si", "Si", "C", "C", "C", "C", "C", "C", "C", "Ti", "Ti", "Ti", "Ti", "Sb", "Sb", "Sb", "Sb", "Sb", "Ti", "Ti", "Sb", "Sb", "Sb", "Ti", "Ti", "Sb", "Sb", "Sb", "Sb", "Ti", "Ti", "Sb", "Sb"], "cartesian_positions_angstrom": [[-0.461, 7.485, -16.032], [1.019, 2.189, -15.929], [3.733, 2.812, -15.51], [-2.412, 5.548, -15.378], [-3.95, 8.046, -15.11], [-2.366, 2.641, -15.049], [-0.56, 7.374, -13.278], [-0.133, 1.815, -13.32], [-0.374, 4.579, -13.278], [-6.3, 7.355, -13.21], [2.451, 2.754, -12.713], [-3.021, 6.212, -12.69], [-2.854, 3.378, -12.288], [-0.04, 1.79, -10.52], [-0.039, 7.111, -10.496], [-6.156, 7.139, -10.439], [-1.497, 4.452, -10.366], [3.04, 1.826, -10.347], [1.557, 4.396, -10.323], [-3.078, 7.085, -10.286], [-3.083, 3.566, -9.826], [-3.083, 8.893, -9.84], [-4.643, 6.218, -9.78], [1.515, 0.897, -9.79], [0.009, 3.538, -9.745], [-1.524, 6.222, -9.733], [3.103, 3.566, -9.682], [-3.075, 3.554, -7.899], [1.529, 0.893, -7.889], [-4.626, 6.217, -7.875], [-3.077, 8.891, -7.882], [0.004, 3.544, -7.865], [-1.528, 6.214, -7.853], [3.085, 3.559, -7.834], [-3.082, 5.328, -7.267], [-4.615, 7.997, -7.272], [-1.546, 7.996, -7.258], [0.011, 5.329, -7.254], [-1.543, 2.678, -7.242], [-3.067, 10.653, -7.244], [1.54, 2.658, -7.241], [-4.614, 7.995, -5.359], [-3.078, 5.327, -5.357], [-1.541, 7.995, -5.351], [-1.541, 2.672, -5.347], [0.006, 5.329, -5.352], [0.005, -0.002, -5.346], [1.539, 2.663, -5.348], [1.542, 0.886, -4.721], [-4.616, 6.217, -4.729], [-3.078, 8.88, -4.722], [-3.078, 3.556, -4.719], [-1.539, 6.216, -4.729], [3.079, 3.554, -4.723], [0.001, 3.554, -4.721], [1.538, 0.888, -2.831], [-4.615, 6.217, -2.831], [-3.077, 8.882, -2.831], [-3.077, 3.553, -2.831], [-1.538, 6.217, -2.831], [3.077, 3.553, -2.831], [0.0, 3.553, -2.831], [0.0, 1.776, -2.204], [-6.153, 7.105, -2.204], [-4.615, 9.77, -2.204], [0.0, 7.105, -2.204], [-3.077, 7.105, -2.204], [1.538, 4.441, -2.204], [-1.538, 4.441, -2.204], [0.0, 1.776, -0.317], [-6.153, 7.105, -0.317], [-4.615, 9.77, -0.317], [0.0, 7.105, -0.317], [-3.077, 7.105, -0.317], [1.538, 4.441, -0.317], [-1.538, 4.441, -0.317], [-4.615, 7.993, 0.307], [-3.077, 5.329, 0.307], [-1.538, 7.993, 0.307], [-1.538, 2.664, 0.307], [0.0, 5.329, 0.307], [0.0, 0.0, 0.307], [1.538, 2.664, 0.307], [-4.615, 7.993, 2.2], [-3.077, 5.329, 2.2], [-1.538, 7.993, 2.2], [-1.538, 2.664, 2.2], [0.0, 5.329, 2.2], [0.0, 0.0, 2.2], [1.538, 2.664, 2.2], [0.0, 1.776, 2.831], [-6.153, 7.105, 2.831], [-4.615, 9.77, 2.831], [0.0, 7.105, 2.831], [-3.077, 7.105, 2.831], [1.538, 4.441, 2.831], [-1.538, 4.441, 2.831], [-0.001, 1.775, 4.713], [-6.147, 7.1, 4.714], [-4.614, 9.769, 4.716], [-0.002, 7.1, 4.723], [-3.078, 7.104, 4.718], [1.538, 4.44, 4.72], [-1.544, 4.441, 4.719], [1.537, 0.881, 5.337], [-4.611, 6.208, 5.355], [-3.07, 8.885, 5.345], [-3.077, 3.552, 5.357], [-1.548, 6.218, 5.357], [3.08, 3.551, 5.347], [-0.005, 3.55, 5.34], [-6.152, 8.873, 7.21], [-0.014, 3.547, 7.218], [-3.062, 8.893, 7.224], [3.076, 3.554, 7.229], [-4.599, 6.203, 7.24], [-1.558, 6.216, 7.246], [-3.073, 3.549, 7.248], [-4.591, 7.994, 7.808], [1.532, 2.652, 7.811], [-0.015, 5.332, 7.826], [-1.537, 2.652, 7.874], [-1.535, 8.004, 7.882], [-0.0, 0.004, 7.876], [-3.082, 5.315, 7.921], [-4.598, 7.997, 9.667], [1.507, 2.619, 9.677], [-0.036, 5.345, 9.695], [-1.505, 8.025, 9.779], [-0.009, 0.052, 9.786], [-1.512, 2.667, 9.793], [-3.109, 5.244, 9.87], [0.023, 3.581, 10.33], [-6.091, 8.851, 10.358], [-1.567, 6.231, 10.383], [-3.094, 3.446, 10.411], [2.995, 3.524, 10.407], [-4.607, 6.276, 10.44], [-3.074, 8.916, 10.441], [1.348, 4.35, 11.729], [3.03, 1.785, 11.924], [-3.273, 7.297, 11.951], [-6.118, 7.119, 12.005], [-0.992, 6.165, 12.668], [0.245, 1.412, 12.935], [-4.055, 5.751, 14.046], [2.241, 3.258, 14.234], [-2.803, 8.862, 14.415], [-5.503, 8.324, 14.606], [0.704, 5.606, 14.718], [-1.303, 3.733, 15.116], [-1.538, 6.746, 16.255], [0.051, 1.468, 16.43], [2.76, 2.121, 16.852], [-3.468, 4.797, 16.873], [-4.905, 7.256, 17.242], [1.238, 4.618, 17.363], [-2.752, 9.322, 18.616], [-1.244, 3.996, 18.629], [3.403, 3.812, 19.072], [-2.705, 6.478, 19.088], [1.535, 1.782, 19.609], [-0.009, 7.114, 19.626]]}, "structure_relaxed_in_r2scan": {"lattice_angstrom": [[4.615, 2.664, 0.0], [-7.692, 7.993, 0.0], [0.301, 2.721, 36.742]], "species": ["Sb", "Sb", "Ti", "Ti", "Sb", "Sb", "Ti", "Ti", "Sb", "Sb", "Sb", "Sb", "Ti", "Si", "Si", "Si", "Si", "Si", "Si", "Si", "C", "C", "C", "C", "C", "C", "C", "Si", "Si", "Si", "Si", "Si", "Si", "Si", "C", "C", "C", "C", "C", "C", "C", "Si", "Si", "Si", "Si", "Si", "Si", "Si", "C", "C", "C", "C", "C", "C", "C", "Si", "Si", "Si", "Si", "Si", "Si", "Si", "C", "C", "C", "C", "C", "C", "C", "Si", "Si", "Si", "Si", "Si", "Si", "Si", "C", "C", "C", "C", "C", "C", "C", "Si", "Si", "Si", "Si", "Si", "Si", "Si", "C", "C", "C", "C", "C", "C", "C", "Si", "Si", "Si", "Si", "Si", "Si", "Si", "C", "C", "C", "C", "C", "C", "C", "Si", "Si", "Si", "Si", "Si", "Si", "Si", "C", "C", "C", "C", "C", "C", "C", "Si", "Si", "Si", "Si", "Si", "Si", "Si", "C", "C", "C", "C", "C", "C", "C", "Ti", "Ti", "Ti", "Ti", "Sb", "Sb", "Sb", "Sb", "Sb", "Ti", "Ti", "Sb", "Sb", "Sb", "Ti", "Ti", "Sb", "Sb", "Sb", "Sb", "Ti", "Ti", "Sb", "Sb"], "cartesian_positions_angstrom": [[-0.462, 7.416, -16.028], [1.018, 2.15, -15.91], [3.759, 2.737, -15.467], [-2.416, 5.498, -15.313], [-4.004, 7.97, -15.16], [-2.35, 2.579, -15.045], [-0.432, 7.362, -13.254], [-0.172, 1.804, -13.274], [-0.3, 4.569, -13.316], [-6.314, 7.325, -13.213], [2.424, 2.668, -12.722], [-2.927, 6.266, -12.686], [-2.805, 3.388, -12.271], [-0.056, 1.776, -10.536], [-0.035, 7.123, -10.494], [-6.154, 7.155, -10.418], [-1.503, 4.484, -10.35], [3.032, 1.818, -10.345], [1.542, 4.381, -10.336], [-3.08, 7.096, -10.29], [-3.072, 3.555, -9.835], [-3.083, 8.901, -9.832], [-4.64, 6.228, -9.772], [1.507, 0.905, -9.771], [-0.007, 3.545, -9.754], [-1.526, 6.238, -9.715], [3.083, 3.558, -9.682], [-3.07, 3.552, -7.9], [1.526, 0.898, -7.882], [-4.628, 6.22, -7.874], [-3.08, 8.894, -7.879], [0.004, 3.548, -7.871], [-1.526, 6.221, -7.846], [3.08, 3.561, -7.838], [-3.082, 5.328, -7.264], [-4.618, 8.001, -7.262], [-1.547, 8.002, -7.246], [0.012, 5.332, -7.25], [-1.541, 2.678, -7.242], [-3.072, 10.657, -7.237], [1.536, 2.665, -7.233], [-4.615, 7.998, -5.357], [-3.081, 5.328, -5.358], [-1.543, 8.0, -5.349], [-1.542, 2.673, -5.348], [0.006, 5.332, -5.352], [0.002, -0.0, -5.346], [1.534, 2.664, -5.346], [1.54, 0.888, -4.718], [-4.616, 6.22, -4.726], [-3.08, 8.882, -4.718], [-3.078, 3.557, -4.718], [-1.54, 6.219, -4.728], [3.076, 3.556, -4.721], [-0.002, 3.556, -4.718], [1.538, 0.888, -2.831], [-4.615, 6.217, -2.831], [-3.077, 8.882, -2.831], [-3.077, 3.553, -2.831], [-1.538, 6.217, -2.831], [3.077, 3.553, -2.831], [0.0, 3.553, -2.831], [0.0, 1.776, -2.204], [-6.153, 7.105, -2.204], [-4.615, 9.77, -2.204], [0.0, 7.105, -2.204], [-3.077, 7.105, -2.204], [1.538, 4.441, -2.204], [-1.538, 4.441, -2.204], [0.0, 1.776, -0.317], [-6.153, 7.105, -0.317], [-4.615, 9.77, -0.317], [0.0, 7.105, -0.317], [-3.077, 7.105, -0.317], [1.538, 4.441, -0.317], [-1.538, 4.441, -0.317], [-4.615, 7.993, 0.307], [-3.077, 5.329, 0.307], [-1.538, 7.993, 0.307], [-1.538, 2.664, 0.307], [0.0, 5.329, 0.307], [0.0, 0.0, 0.307], [1.538, 2.664, 0.307], [-4.615, 7.993, 2.2], [-3.077, 5.329, 2.2], [-1.538, 7.993, 2.2], [-1.538, 2.664, 2.2], [0.0, 5.329, 2.2], [0.0, 0.0, 2.2], [1.538, 2.664, 2.2], [0.0, 1.776, 2.831], [-6.153, 7.105, 2.831], [-4.615, 9.77, 2.831], [0.0, 7.105, 2.831], [-3.077, 7.105, 2.831], [1.538, 4.441, 2.831], [-1.538, 4.441, 2.831], [-0.002, 1.774, 4.715], [-6.151, 7.099, 4.716], [-4.615, 9.768, 4.719], [-0.003, 7.1, 4.725], [-3.079, 7.103, 4.721], [1.536, 4.44, 4.722], [-1.544, 4.44, 4.721], [1.536, 0.88, 5.338], [-4.614, 6.209, 5.352], [-3.073, 8.883, 5.344], [-3.077, 3.551, 5.355], [-1.548, 6.216, 5.356], [3.077, 3.55, 5.346], [-0.006, 3.55, 5.34], [-6.158, 8.868, 7.22], [-0.02, 3.545, 7.225], [-3.067, 8.886, 7.23], [3.075, 3.552, 7.235], [-4.604, 6.2, 7.244], [-1.559, 6.214, 7.252], [-3.078, 3.55, 7.252], [-4.597, 7.99, 7.815], [1.528, 2.651, 7.812], [-0.016, 5.328, 7.829], [-1.542, 2.651, 7.875], [-1.54, 8.001, 7.88], [-0.008, -0.003, 7.88], [-3.086, 5.315, 7.916], [-4.624, 7.991, 9.68], [1.494, 2.617, 9.68], [-0.044, 5.346, 9.706], [-1.522, 8.019, 9.782], [-0.025, 0.04, 9.79], [-1.542, 2.669, 9.797], [-3.108, 5.254, 9.866], [0.007, 3.574, 10.337], [-6.117, 8.846, 10.337], [-1.567, 6.23, 10.376], [-3.105, 3.466, 10.415], [2.989, 3.527, 10.396], [-4.624, 6.272, 10.436], [-3.09, 8.902, 10.439], [1.341, 4.322, 11.708], [3.009, 1.788, 11.926], [-3.324, 7.317, 11.961], [-6.15, 7.076, 12.036], [-0.972, 6.32, 12.675], [0.247, 1.427, 12.922], [-3.928, 5.765, 14.101], [2.221, 3.289, 14.219], [-2.812, 8.949, 14.551], [-5.494, 8.366, 14.575], [0.7, 5.65, 14.701], [-1.288, 3.746, 15.108], [-1.498, 6.805, 16.235], [0.082, 1.49, 16.382], [2.817, 2.125, 16.787], [-3.408, 4.816, 16.851], [-4.889, 7.245, 17.173], [1.279, 4.633, 17.318], [-2.727, 9.342, 18.594], [-1.203, 4.005, 18.612], [3.417, 3.828, 19.026], [-2.704, 6.481, 19.034], [1.569, 1.764, 19.506], [0.013, 7.096, 19.525]]}}, {"contact_face": "(112)", "contact_strains_percent": [-2.5, -4.0], "area_angstrom2": 49.2, "formula": "C54Sb18Si54Ti12", "electron_barrier_eV": 1.26, "hole_barrier_eV": 1.65, "interface_energy_J_per_m2": 1.88, "rough_electron_barrier_at_the_opposite_face_eV": 0.7, "k_mesh": [6, 4, 1], "largest_force_eV_per_angstrom": 0.047, "relaxation_settled": true, "thickest_mixed_layer_angstrom": 0.0, "contact_atoms": 30, "contact_atoms_over_3.6_angstrom_from_the_semiconductors": 18, "structure_from_the_learned_potential": {"lattice_angstrom": [[4.615, 2.664, 0.0], [-4.615, 7.993, 0.0], [1.54, 0.854, 35.61]], "species": ["Sb", "Sb", "Sb", "Sb", "Ti", "Ti", "Ti", "Si", "Si", "Si", "Si", "Si", "Si", "C", "C", "C", "C", "C", "C", "Si", "Si", "Si", "Si", "Si", "Si", "C", "C", "C", "C", "C", "C", "Si", "Si", "Si", "Si", "Si", "Si", "C", "C", "C", "C", "C", "C", "Si", "Si", "Si", "Si", "Si", "Si", "C", "C", "C", "C", "C", "C", "Si", "Si", "Si", "Si", "Si", "Si", "C", "C", "C", "C", "C", "C", "Si", "Si", "Si", "Si", "Si", "Si", "C", "C", "C", "C", "C", "C", "Si", "Si", "Si", "Si", "Si", "Si", "C", "C", "C", "C", "C", "C", "Si", "Si", "Si", "Si", "Si", "Si", "C", "C", "C", "C", "C", "C", "Si", "Si", "Si", "Si", "Si", "Si", "C", "C", "C", "C", "C", "C", "Ti", "Ti", "Ti", "Sb", "Sb", "Sb", "Sb", "Ti", "Ti", "Sb", "Sb", "Sb", "Sb", "Sb", "Ti", "Ti", "Sb", "Sb", "Sb", "Sb", "Ti", "Ti", "Sb"], "cartesian_positions_angstrom": [[-2.261, 7.584, -14.582], [0.994, 4.124, -12.884], [-0.733, 10.149, -12.874], [0.73, 7.603, -12.871], [-1.365, 2.829, -12.708], [1.312, 1.186, -12.471], [-1.405, 5.882, -12.466], [-3.062, 7.114, -10.51], [-0.083, 1.844, -10.39], [-1.521, 4.341, -10.379], [0.03, 7.094, -10.355], [3.079, 1.812, -10.357], [1.536, 4.441, -10.299], [-1.532, 6.195, -9.865], [1.521, 0.906, -9.865], [0.017, 8.895, -9.808], [3.068, 3.561, -9.712], [1.538, 6.209, -9.709], [0.012, 3.56, -9.67], [1.528, 0.898, -7.914], [-1.538, 6.208, -7.913], [0.009, 8.889, -7.896], [1.537, 6.214, -7.832], [3.073, 3.556, -7.834], [0.002, 3.555, -7.813], [-1.543, 7.993, -7.309], [-3.073, 5.338, -7.268], [-4.606, 7.994, -7.268], [-0.011, 5.339, -7.236], [1.542, 2.653, -7.236], [3.074, 5.329, -7.218], [-3.073, 5.336, -5.356], [-1.538, 7.994, -5.375], [-1.539, 2.664, -5.332], [-0.005, 5.336, -5.34], [0.008, -0.0, -5.357], [1.542, 2.656, -5.34], [-0.002, 8.881, -4.736], [1.544, 0.882, -4.726], [1.537, 6.224, -4.721], [-1.541, 6.225, -4.726], [3.082, 3.548, -4.721], [0.003, 3.554, -4.719], [0.0, 8.882, -2.831], [1.538, 0.888, -2.831], [1.538, 6.217, -2.831], [-1.538, 6.217, -2.831], [3.077, 3.553, -2.831], [0.0, 3.553, -2.831], [-1.538, 9.77, -2.204], [0.0, 1.776, -2.204], [0.0, 7.105, -2.204], [-3.077, 7.105, -2.204], [1.538, 4.441, -2.204], [-1.538, 4.441, -2.204], [-1.538, 9.77, -0.317], [0.0, 1.776, -0.317], [0.0, 7.105, -0.317], [-3.077, 7.105, -0.317], [1.538, 4.441, -0.317], [-1.538, 4.441, -0.317], [-3.077, 5.329, 0.307], [-1.538, 7.993, 0.307], [-1.538, 2.664, 0.307], [0.0, 5.329, 0.307], [0.0, 0.0, 0.307], [1.538, 2.664, 0.307], [-3.077, 5.329, 2.2], [-1.538, 7.993, 2.2], [-1.538, 2.664, 2.2], [0.0, 5.329, 2.2], [0.0, 0.0, 2.2], [1.538, 2.664, 2.2], [-1.538, 9.77, 2.831], [0.0, 1.776, 2.831], [0.0, 7.105, 2.831], [-3.077, 7.105, 2.831], [1.538, 4.441, 2.831], [-1.538, 4.441, 2.831], [-1.537, 9.763, 4.719], [0.001, 1.773, 4.717], [-0.004, 7.106, 4.719], [-3.078, 7.103, 4.722], [1.54, 4.44, 4.717], [-1.538, 4.441, 4.717], [0.002, 8.88, 5.359], [1.538, 0.885, 5.352], [1.533, 6.223, 5.342], [-1.541, 6.215, 5.352], [3.08, 3.542, 5.342], [0.002, 3.551, 5.338], [-0.002, 3.549, 7.219], [1.519, 6.222, 7.224], [3.075, 3.528, 7.225], [-1.534, 6.214, 7.239], [1.541, 0.888, 7.24], [0.009, 8.884, 7.252], [3.053, 5.312, 7.781], [-1.532, 7.994, 7.855], [1.533, 2.664, 7.856], [-0.0, 5.32, 7.857], [-3.07, 5.334, 7.89], [-4.604, 7.991, 7.892], [3.033, 5.299, 9.63], [-1.517, 8.003, 9.753], [1.476, 2.7, 9.77], [0.004, 5.25, 9.771], [-3.012, 5.364, 9.803], [-4.546, 8.025, 9.808], [-0.11, 3.485, 10.338], [-1.445, 6.253, 10.402], [1.621, 0.946, 10.405], [1.549, 6.193, 10.412], [3.067, 3.567, 10.411], [-0.008, 8.872, 10.478], [3.16, 1.985, 11.92], [0.229, 7.078, 11.916], [-1.305, 2.801, 12.13], [-1.95, 5.563, 12.733], [0.756, 0.854, 12.76], [1.027, 4.112, 13.208], [-0.361, 8.658, 14.303], [-0.334, 5.933, 15.212], [1.914, 2.041, 15.223], [2.386, 6.523, 15.292], [3.789, 4.093, 15.33], [-2.787, 7.25, 15.86], [0.802, 3.993, 17.067], [-1.143, 9.814, 17.728], [-1.609, 5.297, 17.801], [0.726, 1.254, 17.82], [0.258, 7.39, 17.722], [2.898, 5.203, 18.592], [-2.773, 7.254, 19.53], [-0.121, 5.13, 20.46], [4.012, 3.211, 20.312], [1.734, 7.164, 20.303], [1.322, 2.621, 20.486]]}, "structure_relaxed_in_r2scan": {"lattice_angstrom": [[4.615, 2.664, 0.0], [-4.615, 7.993, 0.0], [1.511, 1.136, 35.783]], "species": ["Sb", "Sb", "Sb", "Sb", "Ti", "Ti", "Ti", "Si", "Si", "Si", "Si", "Si", "Si", "C", "C", "C", "C", "C", "C", "Si", "Si", "Si", "Si", "Si", "Si", "C", "C", "C", "C", "C", "C", "Si", "Si", "Si", "Si", "Si", "Si", "C", "C", "C", "C", "C", "C", "Si", "Si", "Si", "Si", "Si", "Si", "C", "C", "C", "C", "C", "C", "Si", "Si", "Si", "Si", "Si", "Si", "C", "C", "C", "C", "C", "C", "Si", "Si", "Si", "Si", "Si", "Si", "C", "C", "C", "C", "C", "C", "Si", "Si", "Si", "Si", "Si", "Si", "C", "C", "C", "C", "C", "C", "Si", "Si", "Si", "Si", "Si", "Si", "C", "C", "C", "C", "C", "C", "Si", "Si", "Si", "Si", "Si", "Si", "C", "C", "C", "C", "C", "C", "Ti", "Ti", "Ti", "Sb", "Sb", "Sb", "Sb", "Ti", "Ti", "Sb", "Sb", "Sb", "Sb", "Sb", "Ti", "Ti", "Sb", "Sb", "Sb", "Sb", "Ti", "Ti", "Sb"], "cartesian_positions_angstrom": [[-2.194, 7.38, -14.62], [1.296, 4.143, -12.893], [-0.711, 10.045, -12.926], [0.854, 7.535, -12.889], [-1.333, 3.451, -13.012], [1.361, 1.125, -12.523], [-1.42, 6.111, -12.261], [-3.075, 7.126, -10.493], [-0.084, 1.833, -10.46], [-1.51, 4.342, -10.401], [0.049, 7.107, -10.33], [3.073, 1.792, -10.368], [1.503, 4.424, -10.306], [-1.532, 6.195, -9.83], [1.507, 0.91, -9.839], [0.009, 8.897, -9.777], [3.06, 3.555, -9.744], [1.547, 6.197, -9.706], [0.003, 3.537, -9.668], [1.523, 0.9, -7.91], [-1.541, 6.207, -7.911], [0.004, 8.889, -7.886], [1.538, 6.208, -7.835], [3.072, 3.554, -7.858], [-0.003, 3.544, -7.82], [-1.547, 7.992, -7.293], [-3.077, 5.332, -7.256], [-4.613, 7.997, -7.259], [-0.013, 5.332, -7.233], [1.542, 2.656, -7.232], [3.072, 5.321, -7.215], [-3.077, 5.332, -5.356], [-1.544, 7.992, -5.373], [-1.542, 2.66, -5.334], [-0.009, 5.332, -5.345], [0.002, 0.0, -5.357], [1.541, 2.657, -5.344], [-0.005, 8.88, -4.732], [1.539, 0.883, -4.722], [1.534, 6.219, -4.718], [-1.544, 6.221, -4.722], [3.078, 3.547, -4.716], [0.001, 3.552, -4.717], [0.0, 8.882, -2.831], [1.538, 0.888, -2.831], [1.538, 6.217, -2.831], [-1.538, 6.217, -2.831], [3.077, 3.553, -2.831], [0.0, 3.553, -2.831], [-1.538, 9.77, -2.204], [0.0, 1.776, -2.204], [0.0, 7.105, -2.204], [-3.077, 7.105, -2.204], [1.538, 4.441, -2.204], [-1.538, 4.441, -2.204], [-1.538, 9.77, -0.317], [0.0, 1.776, -0.317], [0.0, 7.105, -0.317], [-3.077, 7.105, -0.317], [1.538, 4.441, -0.317], [-1.538, 4.441, -0.317], [-3.077, 5.329, 0.307], [-1.538, 7.993, 0.307], [-1.538, 2.664, 0.307], [0.0, 5.329, 0.307], [0.0, 0.0, 0.307], [1.538, 2.664, 0.307], [-3.077, 5.329, 2.2], [-1.538, 7.993, 2.2], [-1.538, 2.664, 2.2], [0.0, 5.329, 2.2], [0.0, 0.0, 2.2], [1.538, 2.664, 2.2], [-1.538, 9.77, 2.831], [0.0, 1.776, 2.831], [0.0, 7.105, 2.831], [-3.077, 7.105, 2.831], [1.538, 4.441, 2.831], [-1.538, 4.441, 2.831], [-1.538, 9.764, 4.722], [0.001, 1.773, 4.72], [-0.003, 7.108, 4.722], [-3.077, 7.104, 4.724], [1.538, 4.44, 4.721], [-1.54, 4.443, 4.719], [0.002, 8.882, 5.353], [1.537, 0.886, 5.35], [1.533, 6.223, 5.34], [-1.54, 6.216, 5.35], [3.08, 3.544, 5.34], [-0.001, 3.551, 5.337], [-0.003, 3.55, 7.223], [1.523, 6.223, 7.228], [3.076, 3.534, 7.23], [-1.536, 6.219, 7.246], [1.542, 0.888, 7.247], [0.01, 8.887, 7.252], [3.054, 5.315, 7.793], [-1.528, 7.999, 7.852], [1.534, 2.665, 7.848], [-0.001, 5.323, 7.848], [-3.073, 5.337, 7.888], [-4.605, 7.991, 7.891], [3.032, 5.302, 9.649], [-1.523, 8.004, 9.755], [1.479, 2.693, 9.757], [-0.005, 5.262, 9.756], [-3.027, 5.367, 9.807], [-4.556, 8.018, 9.814], [-0.097, 3.497, 10.32], [-1.465, 6.253, 10.379], [1.609, 0.934, 10.385], [1.539, 6.204, 10.389], [3.068, 3.559, 10.389], [-0.014, 8.872, 10.48], [3.093, 2.002, 11.907], [0.213, 7.021, 11.901], [-1.169, 2.876, 12.145], [-1.948, 5.545, 12.812], [0.733, 0.863, 12.86], [1.138, 4.159, 13.264], [-0.386, 8.626, 14.341], [-0.3, 5.879, 15.295], [1.901, 2.05, 15.315], [2.407, 6.535, 15.404], [3.813, 4.076, 15.479], [-2.785, 7.237, 15.933], [0.824, 4.002, 17.14], [-1.139, 9.837, 17.881], [-1.633, 5.315, 17.881], [0.763, 1.236, 17.923], [0.268, 7.402, 17.812], [2.925, 5.216, 18.676], [-2.76, 7.242, 19.708], [-0.094, 5.173, 20.187], [4.029, 3.227, 20.387], [1.81, 7.145, 20.592], [1.303, 2.698, 20.704]]}}], "notes_on_the_results": {"notes": ["the search could add or remove atoms at the chemical potentials given, as if from a reservoir, and the interface energy includes what that gained; had the two crystals been their only source, with pure elements left over, the same cells would give 2.20 J/m², or less if those elements reacted in turn"]}, "run_times": ["structure search with the learned potential PET-MAD, 2 runs (138 to 163 atoms): 606 to 1,023 s each on 16 vCPUs (AMD EPYC, Intel Xeon).", "r²SCAN relaxation in our DFT code, 2 runs (138 to 163 atoms): 210 to 426 s each on 16 vCPUs (AMD EPYC).", "r²SCAN single point in our DFT code (163 atoms): 1,082 s on 16 vCPUs (AMD EPYC).", "r²SCAN single point in our DFT code (138 atoms): 116 s on 16 vCPUs (AMD EPYC)."]}